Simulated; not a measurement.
{"formula": "Rb2UOCl5", "space_group": "I4mm", "property": "Bader charges", "method": {"name": "r²SCAN+U (U = 1 eV on uranium), with Bader's analysis of the density", "program": "our DFT code", "known_error": "In our tests on over 100 crystals, our DFT code's and VASP's mean charges of an element differed by 0.01 e in the median, and by about 0.3 e at most, in perchlorates, where our DFT code's match a calculation with all the electrons."}, "notes": ["Sites are numbered by element in the order of the structure's list, and are given only where an element's atoms differ by 0.05 e or more.", "A Bader charge is not an oxidation state: in a salt it's usually smaller, and in an alloy it also counts how the atoms share the space.", "Our own script averages the atoms' charges, and gives any maximum of the density on a bond between two like atoms of a non-metal or metalloid to those atoms.", "The values leave out spin–orbit coupling.", "The remaining notes are on the crystal's structure and ground state.", "The ground state's moments on uranium are the spins alone, without the orbital moments that spin–orbit coupling brings. The real moments on uranium, and their order, may be quite different, or they may vanish.", "In our tests on UO₂, CeO₂ and CeF₃, the gap in r²SCAN+U was about 1 to 3 eV too narrow (against the measured gaps in Chen and Kaltsoyannis, J. Phys. Chem. C 126, 11426, 2022; Lukens et al., Chemical Science, 2023; and Itoh et al., Journal of Luminescence, 2009).", "With spin–orbit coupling a gap in r²SCAN+U is usually too narrow, so it needn't be nearer the real one than the gap without.", "r²SCAN+U can choose the wrong magnetic order, or give one to a crystal that really has none."], "caution": "The crystal's structure or ground state is in some doubt; see the notes after the results.", "values": {"mean_charges_e": {"Rb": 0.9, "U": 2.59, "O": -0.98, "Cl": -0.68}, "charges_of_unlike_sites_e": {"Cl1": -0.61, "Cl2": -0.7}, "mean_basin_volumes_Å3": {"Rb": 30.2, "U": 17.3, "O": 22.5, "Cl": 34.1}}, "structure": {"cell": {"a": 7.468, "c": 9.77}, "sites": [["Rb", "4b", 0, 0.5, 0], ["U", "2a", 0, 0, 0.2391], ["O", "2a", 0, 0, 0.0538], ["Cl", "2a", 0, 0, 0.5018], ["Cl", "8c", 0.2503, 0.2503, 0.2515]], "relaxed_in": "r²SCAN+U (U = 1 eV on uranium)", "starting_structure": "a calculated one from the Alexandria database"}, "ground_state": {"method": "r²SCAN+U", "program": "our DFT code", "energy_above_hull_meV_per_atom": 34, "magnetic_order": "ferromagnetic", "kind_of_order_is_decided_in_this_method": false}, "notes_on_the_results": {"notes": ["The remaining notes are on the crystal's structure and ground state.", "The magnetic order is undecided, since the lowest states are too close to rank with confidence. The spins lie 7.2 Å or more apart and hardly couple, so they would be paramagnetic at all but the lowest temperatures.", "The gap depends on the order: in r²SCAN+U and on the same k-points, another state, with opposed spins and no net moment, has a gap that is 0.06 eV wider."]}, "run_times": {"this_property": ["Our DFT code, r²SCAN+U single point with Bader charges (9 atoms, 144 k-points, spin-polarised): 60 s on 4 vCPUs (Intel Xeon)."]}}